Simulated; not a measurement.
{"formula": "ThMgZn", "space_group": "P-62m", "property": "Bader charges", "method": {"name": "r²SCAN, with Bader's analysis of the density", "program": "our DFT code", "known_error": "In our tests on over 100 crystals, our DFT code's and VASP's mean charges of an element differed by 0.01 e in the median, and by about 0.3 e at most, in perchlorates, where our DFT code's match a calculation with all the electrons."}, "notes": ["Sites are numbered by element in the order of the structure's list, and are given only where an element's atoms differ by 0.05 e or more.", "A Bader charge is not an oxidation state: in a salt it's usually smaller, and in an alloy it also counts how the atoms share the space.", "Our own script averages the atoms' charges, and gives any maximum of the density on a bond between two like atoms of a non-metal or metalloid to those atoms.", "Electrons between the atoms, as in an electride, count as an atom's unless the density has a maximum there.", "The values leave out spin–orbit coupling."], "values": {"mean_charges_e": {"Th": 1.02, "Mg": 1.31, "Zn": -2.33}, "charges_of_unlike_sites_e": {"Zn1": -2.72, "Zn2": -2.13}, "mean_basin_volumes_Å3": {"Th": 29.3, "Mg": 8.4, "Zn": 33.5}}, "structure": {"cell": {"a": 7.347, "c": 4.569}, "sites": [["Th", "3f", 0.4248, 0, 0], ["Mg", "3g", 0.7608, 0, 0.5], ["Zn", "1a", 0, 0, 0], ["Zn", "2d", "1/3", "2/3", 0.5]], "relaxed_in": "r²SCAN", "starting_structure": "a calculated one from the Open Quantum Materials Database"}, "ground_state": {"method": "r²SCAN", "program": "our DFT code", "energy_above_hull_meV_per_atom": 0, "magnetic_order": "none"}, "run_times": {"this_property": ["Our DFT code, r²SCAN single point with Bader charges (9 atoms, 539 k-points): 56 s on 4 vCPUs (Intel Xeon)."]}}